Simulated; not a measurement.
{"formula": "Zn2SiO5", "space_group": "Imm2", "property": "electric field gradients and quadrupole couplings", "method": {"name": "r²SCAN", "program": "dft", "known_error": "In our tests on 74 crystals, 83 quadrupole couplings of various elements lay typically 10% from the measured ones, and within 25% four times in five, though small ones can be far off."}, "notes": ["The gradients are for atoms at rest. Vzz is the tensor's principal value of largest size. A coupling is the size of eQVzz/h, for the isotope's tabulated quadrupole moment Q (Stone, IAEA, INDC(NDS)-0833, 2021). A site's number counts its element's sites in the structure's order.", "The remaining notes are on the crystal's structure and ground state.", "The gap in r²SCAN is typically 20 to 30% too narrow, by our tests."], "values": {"sites": {"Zn": {"Vzz_1e21_V_per_m2": -2.25, "asymmetry": 0.6, "Vzz_axis": "at 42° to its shortest bond (to O)", "isotope": "67Zn", "quadrupole_coupling_size_MHz": 6.64, "highest_NQR_line_MHz": 1.88}, "Si": {"Vzz_1e21_V_per_m2": 1.42, "asymmetry": 0.26}, "O1": {"Vzz_1e21_V_per_m2": 7.92, "asymmetry": 0.42, "isotope": "17O", "quadrupole_coupling_size_MHz": 4.9, "highest_NQR_line_MHz": 1.42}, "O2": {"Vzz_1e21_V_per_m2": -38.0, "asymmetry": 0.41, "isotope": "17O", "quadrupole_coupling_size_MHz": 23.5, "highest_NQR_line_MHz": 6.84}, "O3": {"Vzz_1e21_V_per_m2": 27.2, "asymmetry": 0.35, "isotope": "17O", "quadrupole_coupling_size_MHz": 16.8, "highest_NQR_line_MHz": 4.93}, "O4": {"Vzz_1e21_V_per_m2": -7.06, "asymmetry": 0.27, "isotope": "17O", "quadrupole_coupling_size_MHz": 4.37, "highest_NQR_line_MHz": 1.29}, "O5": {"Vzz_1e21_V_per_m2": -6.94, "asymmetry": 0.18, "isotope": "17O", "quadrupole_coupling_size_MHz": 4.3, "highest_NQR_line_MHz": 1.28}}}, "structure": {"cell": {"a": 7.685, "b": 11.145, "c": 5.067}, "sites": [["Zn", "8e", 0.2239, 0.1546, 0], ["Si", "4d", 0, 0.1375, 0.4896], ["O", "2a", 0, 0, 0.379], ["O", "2b", 0, 0.5, 0.3185], ["O", "4c", 0.3478, 0, 0.9862], ["O", "4d", 0, 0.1441, 0.8091], ["O", "8e", 0.1731, 0.1994, 0.3671]], "relaxed_in": "r²SCAN", "starting_structure": "a calculated one from the Alexandria database"}, "ground_state": {"method": "r²SCAN", "program": "dft", "energy_above_hull_meV_per_atom": 116, "magnetic_order": "none"}, "run_times": {"this_property": ["r²SCAN single point with electric field gradients (16 atoms, 192 k-points): 15 s on 4 vCPUs (AMD EPYC)."]}}